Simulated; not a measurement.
{"material": "amorphous SiO₂/largely crystalline HfO₂ with an oxide layer of 50% In and 50% Sr", "family": "dipole layers between amorphous silica and largely crystalline hafnia", "design": {"dopant": "Sr", "codopant": "In", "share": 50}, "added_cations_1e14_per_cm2": {"In": 3.63, "Sr": 3.63}, "method": "Learned potentials made this structure. NEP89 quenched the two films, and PET-MAD relaxed them, and then, with every mass set to 25 u, melted the middle of the stack at 5000 K, held it at 3200 K for 4.5 ps, cooled it to 1400 K in 9 ps and then to 100 K, and relaxed it. r²SCAN at 500 eV (PAW, Γ point, dipole correction) then relaxed it for up to 12 steps, towards 0.12 eV/Å. Atoms tagged 0 stayed where the potentials put them, and those tagged 2 moved as one body. The undoped stacks' and crystalline oxides' values were calculated beforehand in the DFT code, with the same PAW files. A threshold shift is the vacuum step of a blank, which is the same stack with a layer of HfO₂, less this stack's.", "check_against_measurements": "This method missed its check: for six elements, differences between mean shifts were 0.32 V off, where 0.25 was allowed and predicting no change gives 0.44. That supports a large change's direction, and not its size. The other quantities are unchecked. No measured shift was compared for In. Measured with Sr alone, in other stacks: the most negative of five caps of unknown dose (Kirsch et al., Applied Physics Letters, 2008), whose shifts were 0.25 to 0.6 V in size (Sivasubramani et al., VLSI Symposium 2007).", "limits": "There is no silicon channel, gate metal or fixed charge, and the layer was put at the interface by hand. The potentials have no explicit long-range electrostatics. PET-MAD's energies favour large dipoles more than r²SCAN's do, so it probably exaggerates differences between layers. The slab's free faces can set its gap. The melt's height is fixed by an assumed volume for each oxide, which the added thickness mostly repeats.", "note": "This is one small glass. Its step scatters from glass to glass by 0.6 to 1.2 V, depending on the layer, so only the mean of many is a prediction. A state's shares are as the DFT code divides it among the atoms, and another division would give other shares.", "zero_of_the_shifts": "The blank only adds HfO₂ to HfO₂, which should shift nothing, yet its vacuum step lies 0.26 ± 0.05 V from that of the stack with no layer, for an unknown cause. So the zero of these shifts is unsure by about that much, and those from the blank were mostly more negative than the measured ones.", "threshold_shift_of_all_cells_V": {"mean": -0.814, "standard_error": 0.07, "cells": 127, "mean_from_the_stack_with_no_layer": -0.549}, "r2SCAN": {"vacuum_step_hafnia_less_silica_eV": -0.148, "slab_gap_eV": 3.199, "highest_filled_state_shares": {"Si": 0.0, "O": 0.95, "Hf": 0.05, "In": 0.0, "Sr": 0.0}, "lowest_empty_state_shares": {"Si": 0.07, "O": 0.57, "Hf": 0.01, "In": 0.31, "Sr": 0.04}, "threshold_shift_V": -1.944, "largest_force_left_eV_per_angstrom": 0.11, "dopants": {"In": {"effective_coordination_number": 4.76, "oxygen_bond_angstrom": 2.124, "share_of_its_oxygens_on_Si": 0.32, "share_of_its_oxygens_on_Hf": 0.63}, "Sr": {"effective_coordination_number": 5.31, "oxygen_bond_angstrom": 2.543, "share_of_its_oxygens_on_Si": 0.33, "share_of_its_oxygens_on_Hf": 0.62}}, "Si_O_Si_bridges": 45, "oxygens_on_one_Si": 6, "O_O_bonds": 0}, "structure_from_the_learned_potentials": {"cell_angstrom": [10.5, 10.5, 29.0], "elements": "Si O Si Si Si O O O O Si O O Si O O O O O Si O O Si O O Si Si O Si O Si O O O O Si O O Si O Si O O O Si Si O Si Si Si O Si O O O Si O O O O O O O O Si O O O O O Si O O O Hf Hf Hf Hf Hf Hf O Hf O Hf O O O O O Hf Hf O O O O Hf O O O Hf O O O O O Hf O O O O Hf Hf Hf Hf O O O O O O O O Hf O Hf O O O Hf O O O O Hf O O O O Hf O Hf O O Hf O O O O In In O Sr Sr Sr O O O Sr In O O In O", "tags": "111101100011101111100011001001100010010001111001001111000110010000110111121221211111212122211222211112121211212212112211112112211122112222221222111111111111111111", "positions_angstrom": [[9.296, 8.66, 12.195], [0.49, 8.871, 12.461], [5.823, 6.614, 11.064], [2.202, 7.068, 9.393], [8.864, 7.868, 6.329], [9.826, 2.242, 12.116], [1.393, 5.715, 9.782], [5.533, 2.681, 6.666], [7.373, 4.471, 6.026], [2.384, 2.802, 8.882], [3.052, 9.17, 12.791], [8.841, 3.636, 10.387], [3.097, 2.918, 12.638], [10.433, 10.126, 8.557], [4.08, 9.798, 10.287], [8.736, 1.118, 9.806], [9.02, 8.34, 10.567], [3.083, 1.577, 9.637], [8.1, 7.501, 9.462], [9.747, 3.645, 5.377], [7.304, 3.575, 8.47], [9.928, 2.061, 5.757], [5.664, 2.921, 16.281], [0.637, 4.784, 12.085], [4.35, 5.27, 8.786], [6.373, 3.944, 7.176], [2.182, 7.833, 10.806], [0.784, 9.171, 7.545], [3.167, 4.187, 8.667], [1.422, 5.131, 13.514], [0.394, 4.762, 14.678], [6.188, 0.344, 5.647], [8.029, 0.079, 7.493], [1.421, 7.861, 8.23], [1.426, 4.396, 10.706], [2.064, 2.247, 7.418], [4.922, 0.519, 8.0], [5.736, 1.492, 11.891], [10.311, 8.581, 6.408], [8.949, 4.845, 6.159], [3.718, 6.763, 8.865], [1.877, 6.711, 13.306], [8.886, 10.117, 12.748], [8.543, 4.479, 9.035], [4.406, 0.671, 9.505], [1.906, 10.106, 6.862], [2.13, 1.106, 6.285], [8.65, 2.136, 11.057], [5.07, 1.144, 6.5], [5.334, 5.141, 7.517], [4.396, 9.29, 11.81], [4.828, 7.745, 11.739], [5.548, 1.489, 10.289], [8.461, 5.934, 9.733], [7.746, 10.481, 5.887], [3.649, 1.097, 5.701], [9.071, 6.394, 5.654], [5.187, 5.33, 10.195], [2.142, 1.674, 12.919], [9.815, 1.931, 7.386], [0.899, 1.515, 5.286], [5.428, 10.442, 12.41], [9.45, 4.824, 7.716], [9.256, 0.728, 8.325], [8.181, 7.773, 7.814], [7.981, 8.925, 5.447], [4.678, 2.482, 12.651], [7.269, 2.052, 11.988], [8.751, 1.072, 5.17], [1.915, 8.065, 12.369], [6.566, 7.593, 9.935], [1.009, 3.192, 9.689], [1.921, 9.053, 19.906], [7.137, 9.111, 23.401], [5.195, 7.639, 17.462], [8.887, 6.527, 22.302], [5.384, 1.275, 22.3], [3.551, 5.094, 19.698], [5.385, 6.525, 22.303], [7.032, 8.134, 18.293], [7.348, 5.141, 19.688], [5.846, 8.247, 15.694], [8.861, 2.354, 18.643], [1.894, 6.382, 20.185], [1.884, 10.406, 23.771], [0.086, 3.558, 18.16], [0.14, 5.118, 21.823], [8.929, 6.381, 20.182], [0.136, 9.114, 23.402], [1.885, 6.525, 22.307], [0.132, 10.368, 21.818], [1.859, 1.085, 20.184], [1.815, 3.908, 19.969], [3.633, 10.363, 21.816], [0.136, 3.862, 23.404], [7.136, 2.388, 22.012], [1.883, 2.712, 23.827], [7.251, 0.681, 18.075], [9.037, 7.618, 17.985], [5.378, 0.946, 20.114], [0.263, 6.366, 18.129], [8.887, 7.963, 23.829], [0.147, 1.078, 18.175], [5.385, 10.404, 23.772], [7.014, 9.853, 19.588], [0.136, 7.644, 22.012], [2.847, 3.819, 11.279], [3.297, 8.689, 17.45], [8.883, 10.404, 23.776], [3.619, 10.192, 19.689], [8.887, 1.276, 22.302], [3.636, 9.111, 23.4], [0.119, 10.182, 19.639], [1.885, 7.965, 23.83], [5.124, 8.94, 19.419], [2.009, 2.592, 16.535], [7.137, 10.361, 21.816], [3.635, 7.638, 22.014], [5.434, 5.896, 20.07], [8.929, 9.04, 19.575], [8.758, 8.263, 16.125], [7.092, 4.345, 16.546], [0.135, 2.396, 22.009], [1.913, 2.429, 18.601], [8.607, 2.767, 16.532], [7.136, 7.638, 22.013], [8.882, 5.154, 23.773], [1.868, 7.62, 18.473], [8.931, 1.022, 20.18], [8.142, 5.65, 17.853], [5.386, 2.712, 23.826], [3.632, 5.111, 21.82], [0.095, 5.015, 19.663], [5.636, 5.741, 16.893], [7.133, 5.112, 21.818], [3.634, 2.389, 22.013], [5.383, 5.153, 23.776], [3.634, 3.86, 23.403], [8.887, 2.712, 23.829], [1.883, 1.277, 22.298], [3.844, 3.459, 18.581], [5.386, 7.963, 23.827], [7.136, 3.86, 23.401], [1.885, 5.155, 23.783], [10.454, 0.996, 15.074], [0.352, 8.916, 17.884], [8.944, 3.813, 20.058], [0.094, 3.029, 15.895], [5.389, 1.996, 18.168], [6.947, 3.417, 18.636], [1.865, 10.487, 16.345], [3.709, 4.35, 16.167], [8.174, 0.152, 15.715], [8.809, 7.442, 13.121], [3.441, 0.909, 18.097], [2.776, 4.18, 13.729], [8.611, 4.928, 12.683], [7.447, 7.271, 14.779], [7.676, 5.225, 14.889], [6.626, 6.006, 12.266], [0.248, 0.727, 13.063], [3.347, 6.207, 18.031]]}, "structure_after_r2SCAN": {"cell_angstrom": [10.5, 10.5, 29.0], "elements": "Si O Si Si Si O O O O Si O O Si O O O O O Si O O Si O O Si Si O Si O Si O O O O Si O O Si O Si O O O Si Si O Si Si Si O Si O O O Si O O O O O O O O Si O O O O O Si O O O Hf Hf Hf Hf Hf Hf O Hf O Hf O O O O O Hf Hf O O O O Hf O O O Hf O O O O O Hf O O O O Hf Hf Hf Hf O O O O O O O O Hf O Hf O O O Hf O O O O Hf O O O O Hf O Hf O O Hf O O O O In In O Sr Sr Sr O O O Sr In O O In O", "tags": "111101100011101111100011001001100010010001111001001111000110010000110111121221211111212122211222211112121211212212112211112112211122112222221222111111111111111111", "positions_angstrom": [[9.432, 8.756, 12.083], [0.631, 8.968, 12.322], [5.874, 6.617, 11.06], [2.221, 7.084, 9.386], [8.864, 7.868, 6.329], [9.996, 2.266, 12.06], [1.4, 5.75, 9.803], [5.533, 2.681, 6.666], [7.373, 4.471, 6.026], [2.384, 2.802, 8.882], [3.167, 9.259, 12.773], [8.914, 3.621, 10.344], [3.32, 3.051, 12.565], [10.433, 10.126, 8.557], [4.197, 9.826, 10.294], [8.772, 1.116, 9.804], [9.103, 8.387, 10.47], [3.103, 1.576, 9.626], [8.135, 7.514, 9.454], [9.747, 3.645, 5.377], [7.304, 3.575, 8.47], [9.928, 2.061, 5.757], [6.408, 2.936, 16.046], [0.843, 4.818, 12.139], [4.35, 5.27, 8.786], [6.373, 3.944, 7.176], [2.312, 7.882, 10.768], [0.784, 9.171, 7.545], [3.167, 4.187, 8.667], [1.681, 5.238, 13.522], [0.792, 4.86, 14.767], [6.188, 0.344, 5.647], [8.029, 0.079, 7.493], [1.421, 7.861, 8.23], [1.545, 4.429, 10.72], [2.064, 2.247, 7.418], [4.922, 0.519, 8.0], [5.867, 1.547, 11.871], [10.311, 8.581, 6.408], [8.949, 4.845, 6.159], [3.718, 6.763, 8.865], [2.042, 6.83, 13.276], [9.054, 10.213, 12.64], [8.552, 4.476, 9.032], [4.455, 0.71, 9.516], [1.906, 10.106, 6.862], [2.13, 1.106, 6.285], [8.775, 2.132, 11.06], [5.07, 1.144, 6.5], [5.334, 5.141, 7.517], [4.53, 9.338, 11.816], [4.937, 7.786, 11.777], [5.592, 1.556, 10.278], [8.491, 5.938, 9.728], [7.746, 10.481, 5.887], [3.649, 1.097, 5.701], [9.071, 6.394, 5.654], [5.203, 5.362, 10.174], [2.367, 1.804, 12.782], [9.815, 1.931, 7.386], [0.899, 1.515, 5.286], [5.537, 10.509, 12.403], [9.45, 4.824, 7.716], [9.256, 0.728, 8.325], [8.181, 7.773, 7.814], [7.981, 8.925, 5.447], [4.891, 2.606, 12.633], [7.403, 2.052, 11.966], [8.751, 1.072, 5.17], [2.044, 8.15, 12.321], [6.611, 7.611, 9.937], [1.059, 3.217, 9.74], [2.67, 9.074, 19.738], [7.933, 9.134, 23.144], [5.936, 7.659, 17.434], [9.683, 6.55, 22.045], [6.18, 1.298, 22.042], [4.328, 5.119, 19.447], [6.181, 6.548, 22.046], [7.822, 8.067, 18.185], [8.126, 5.193, 19.437], [6.502, 8.438, 15.69], [9.61, 2.384, 18.433], [2.687, 6.395, 19.942], [2.68, 10.429, 23.513], [0.844, 3.574, 17.93], [0.936, 5.141, 21.565], [9.728, 6.413, 19.917], [0.932, 9.137, 23.144], [2.681, 6.548, 22.049], [0.928, 10.391, 21.56], [2.663, 1.112, 19.914], [2.602, 3.93, 19.708], [4.43, 10.386, 21.558], [0.932, 3.885, 23.146], [7.933, 2.411, 21.754], [2.679, 2.735, 23.57], [7.994, 0.681, 17.875], [9.832, 7.627, 17.798], [6.136, 0.97, 19.858], [1.052, 6.389, 17.905], [9.683, 7.986, 23.571], [0.934, 1.112, 17.929], [6.181, 10.427, 23.515], [7.809, 9.861, 19.406], [0.933, 7.667, 21.754], [3.014, 3.904, 11.192], [4.099, 8.824, 17.454], [9.68, 10.427, 23.519], [4.382, 10.194, 19.404], [9.683, 1.299, 22.044], [4.432, 9.134, 23.143], [0.909, 10.222, 19.397], [2.681, 7.988, 23.573], [5.932, 8.945, 19.305], [2.746, 2.604, 16.247], [7.934, 10.384, 21.559], [4.431, 7.661, 21.757], [6.206, 5.949, 19.786], [9.732, 9.074, 19.339], [9.472, 8.288, 15.957], [7.84, 4.344, 16.344], [0.931, 2.419, 21.751], [2.696, 2.451, 18.34], [9.295, 2.76, 16.345], [7.933, 7.661, 21.755], [9.679, 5.177, 23.516], [2.628, 7.662, 18.297], [9.713, 1.037, 19.931], [8.944, 5.643, 17.597], [6.182, 2.735, 23.568], [4.428, 5.134, 21.563], [0.873, 5.024, 19.42], [6.423, 5.809, 16.686], [7.929, 5.135, 21.56], [4.431, 2.412, 21.755], [6.18, 5.176, 23.518], [4.43, 3.883, 23.146], [9.683, 2.736, 23.572], [2.679, 1.3, 22.04], [4.611, 3.518, 18.291], [6.182, 7.986, 23.569], [7.932, 3.883, 23.144], [2.681, 5.178, 23.525], [11.02, 0.942, 14.94], [1.151, 8.946, 17.65], [9.712, 3.846, 19.823], [0.783, 2.984, 15.736], [6.145, 2.022, 17.946], [7.684, 3.453, 18.44], [2.59, 10.51, 16.083], [4.474, 4.398, 15.898], [8.703, 0.158, 15.551], [8.99, 7.514, 12.977], [4.212, 0.962, 17.828], [3.074, 4.329, 13.627], [8.788, 5.066, 12.453], [8.003, 7.293, 14.858], [8.266, 5.267, 14.683], [6.696, 5.939, 12.198], [0.527, 0.763, 12.926], [4.119, 6.271, 17.785]]}, "run_times": ["melt and quench of 2 cells with the learned potential PET-MAD, 64 runs (162 atoms): 3,182 to 5,678 s each on 4 vCPUs (AMD EPYC, Intel Xeon).", "r²SCAN relaxation, 128 runs (162 atoms): 132 to 921 s each on 16 vCPUs (AMD EPYC, Intel Xeon).", "HSE06 single point, 4 runs (162 atoms): 503 to 770 s each on 16 vCPUs (AMD EPYC)."]}